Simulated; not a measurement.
{"formula": "BiAuO3", "space_group": "Cmcm", "property": "orbital make-up of the electronic states", "method": {"name": "r²SCAN, with Löwdin's projections of the states", "program": "our DFT code", "known_error": "In our tests on 61 crystals, our DFT code and VASP agreed within 0.05 eV on a centre and 1 point on a share nine times in ten, but another choice of orbitals often changes a share by 10 to 60% of itself, and typically moves a centre by 0.1 eV, or by 0.3 for an early metal's d and 0.7 for a metal's p."}, "notes": ["Our DFT code projects the states on free atoms' orbitals, made orthogonal by Löwdin's method, and our own script averages over energy, so counts and shares are approximate.", "A shell's centre is the mean energy of the middle 80% of its filled states, over all its element's atoms, and its marks are the means around their 10% and 90% points. Its count includes its share of the bonds, so a formally empty shell has one too.", "What a shell has below the lowest energy that is counted, as in the 2s bands of N, O and F, is left out, so its count can be short.", "Energies are from the valence-band top, and states are counted down to −12 eV, or −17 for Bi 6s. A shell may have gaps between its marks, so its centre is a mean and needn't be a level. Weight in a distant band can pull a mark far out, and the centre too.", "The shares of the highest filled and the lowest empty state are means over any states that are degenerate with them. Those within 0.3 eV can differ, since a flatter band nearby can outweigh that state.", "The rest of the states lies in shells that aren't named, such as most elements' outer s, or in no orbital, as between the atoms. Most metals' empty p shells aren't projected on, so their neighbours' counts and shares take in part of that weight.", "These states are calculated without spin–orbit coupling, which would split Au 5d and Bi 6p, and could mix or swap the make-up of the band edges.", "The remaining notes are on the crystal's structure and ground state.", "The ground state's two gaps alone don't show whether spin–orbit coupling has inverted the bands."], "caution": "The crystal's structure or ground state is in some doubt; see the notes after the results.", "structure": {"cell": {"a": 3.903, "b": 6.697, "c": 11.576}, "sites": [["Bi", "4a", 0, 0, 0], ["Au", "4c", 0, 0.3428, 0.25], ["O", "4c", 0, 0.9185, 0.25], ["O", "8f", 0, 0.3354, 0.0787]], "relaxed_in": "r²SCAN", "starting_structure": "a calculated one from the Alexandria database"}, "values": {"filled_shells": {"Bi 6s": {"electrons_per_atom": 1.9, "centre_eV": -9.27, "lower_mark_eV": -10.9, "upper_mark_eV": -1.6}, "Bi 6p": {"electrons_per_atom": 1.3, "centre_eV": -4.46, "lower_mark_eV": -6.8, "upper_mark_eV": -2.0}, "Au 5d": {"electrons_per_atom": 8.8, "centre_eV": -4.49, "lower_mark_eV": -7.0, "upper_mark_eV": -1.7}, "O 2p": {"electrons_per_atom": 5.0, "centre_eV": -3.72, "lower_mark_eV": -7.1, "upper_mark_eV": -1.3}}, "shares_within_0.3_eV_of_the_valence_band_top_percent": {"O 2p": 67, "Au 5d": 18, "Bi 6s": 12, "Bi 6p": 1, "the rest": 2}, "shares_within_0.3_eV_of_the_conduction_band_bottom_percent": {"O 2p": 42, "Au 5d": 37, "Bi 6p": 11, "the rest": 10}, "shares_of_the_highest_filled_state_percent": {"O 2p": 66, "Au 5d": 19, "Bi 6s": 13, "the rest": 2}, "shares_of_the_lowest_empty_state_percent": {"O 2p": 38, "Au 5d": 37, "Bi 6p": 17, "the rest": 9}}, "ground_state": {"method": "r²SCAN", "program": "our DFT code", "energy_above_hull_meV_per_atom": 111, "magnetic_order": "none"}, "notes_on_the_results": {"notes": ["The remaining notes are on the crystal's structure and ground state.", "Another structure of this formula, one built by analogy with a form of LaAuO₃, in space group Pbcm, lies 105 meV per atom below the crystal.", "In r²SCAN, a gap as narrow as this crystal's is often half the real one, or less."]}, "run_times": {"this_property": ["Our DFT code, r²SCAN single point with density of states (10 atoms, 363 k-points, 1,445-point k-mesh for the density of states): 24 s on 16 vCPUs (Intel Xeon)."]}}